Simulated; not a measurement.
{"formula": "Rb2TcI4Cl2", "space_group": "C2/m", "property": "electric field gradients and quadrupole couplings", "method": {"name": "r²SCAN+rVV10", "program": "dft", "known_error": "In our tests on 74 crystals, none a known magnet or with a U, 83 quadrupole couplings lay typically 10% from the measured ones, but small ones can be far off, and in four salts with nearly degenerate d orbitals Fe's Mössbauer splittings were mostly 1.6 to 3 times too large."}, "notes": ["The gradients are for atoms at rest. Vzz is the tensor's principal value of largest size. A coupling is the size of eQVzz/h, for the isotope's tabulated quadrupole moment Q (Stone, IAEA, INDC(NDS)-0833, 2021).", "Spin–orbit coupling is left out, which can move the gradients at and beside I. In our tests it moved some heavy elements' by next to nothing, and Bi's in Bi₂Se₃ by over half.", "The gradients are those of the magnetic state, whose order, uneven filling of the orbitals or slight distortion can give a site a gradient or an asymmetry that the structure's symmetry forbids. Where it makes a site's atoms differ, the largest is given. An NQR line leaves out the hyperfine field of that order, which would split it.", "The remaining notes are on the crystal's structure and ground state.", "Without a U, the gap in r²SCAN+rVV10 of a compound with moments on an open d shell can be several times too narrow.", "r²SCAN+rVV10 can choose the wrong magnetic order, or give one to a crystal that really has none."], "structure": {"cell": {"a": 12.942, "b": 7.867, "c": 8.001, "beta": 128.56}, "sites": [["Rb", "4i", 0.2483, 0, 0.789], ["Tc", "2a", 0, 0, 0], ["I", "8j", 0.0281, 0.2456, 0.2699], ["Cl", "4i", 0.2308, 0, 0.19]], "relaxed_in": "r²SCAN+rVV10", "starting_structure": "a calculated one from the Alexandria database"}, "values": {"sites": {"Rb": {"Vzz_1e21_V_per_m2": -1.3, "asymmetry": 0.52, "isotope": "87Rb", "quadrupole_coupling_size_MHz": 4.21, "highest_NQR_line_MHz": 2.19}, "Tc": {"Vzz_1e21_V_per_m2": -5.26, "asymmetry": 0.06, "isotope": "99Tc", "quadrupole_coupling_size_MHz": 16.4, "highest_NQR_line_MHz": 2.73}, "I": {"Vzz_1e21_V_per_m2": 48.2, "asymmetry": 0.11, "isotope": "127I", "quadrupole_coupling_size_MHz": 801, "highest_NQR_line_MHz": 240}, "Cl": {"Vzz_1e21_V_per_m2": 14.2, "asymmetry": 0.03, "Vzz_axis": "towards a neighbouring Tc", "isotope": "35Cl", "quadrupole_coupling_size_MHz": 28.0, "highest_NQR_line_MHz": 14.0}}}, "ground_state": {"method": "r²SCAN+rVV10", "program": "dft", "energy_above_hull_meV_per_atom": 12, "magnetic_order": "antiferromagnetic"}, "notes_on_the_results": {"notes": ["By Löwdin's projections, Cl's p orbital along the axis of Vzz holds 1.66 electrons, and the two across it 1.91 each on average. These counts move charge from anions to cations, so they compare only between sites with like neighbours, and to about 0.03 electron. In our tests such counts followed large changes of a gradient, but not always those of about 10%."]}, "run_times": {"this_property": ["r²SCAN+rVV10 single point with electric field gradients (18 atoms, 64 k-points, spin-polarised): 45 s on 16 vCPUs (Intel Xeon).", "r²SCAN+rVV10 single point (18 atoms, 64 k-points, spin-polarised): 31 s on 16 vCPUs (AMD EPYC).", "Together these used 20 vCPU-minutes."]}}